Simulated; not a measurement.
{"formula": "CaYRu4", "space_group": "F-43m", "property": "optical response and colour of a metal", "method": {"name": "r²SCAN", "program": "dft", "known_error": "In our tests on 21 metals, its reflectance near 633 nm missed the measured one by 4 percentage points in the median, but by 19 to 28 in copper, TiN and AuAl₂, and in an earlier test by 38 in VN."}, "notes": ["The spectrum is that of independent particles, without local fields or spin–orbit coupling. The free electrons' damping isn't calculated, but taken as 0.1 eV. The transitions between bands are smeared by 0.1 eV, and their lifetimes, which would smooth peaks and dips, are left out.", "A reflectance is a flat surface's at normal incidence, and the colour is that of its mirror reflection in daylight. They and ε are means over polarisations. The film is free-standing and has that mean ε, and the sunlight is AM1.5G. The sphere is far smaller than the wavelength, and a value for a range is a mean over photon energy.", "These are the figures of the magnetic order that is given, and can change much with that order. The plasma energy and colour can be far off if the moments are false.", "The lowest plasmon is taken as the first energy at which ε₁ rises through zero with an ε₂ under 2, or under 5 if that zero is sharp. The strongest peak of energy loss can lie far higher. Over 8 eV ε₁ often grazes zero, so the plasmon can be many eV wide, and another zero could have counted. Its energy hasn't been tested against measurement.", "The remaining notes are on the crystal's structure and ground state.", "r²SCAN can give a metal moments that are too large, or that the real one lacks, and can choose the wrong order."], "caution": "The crystal's structure or ground state is in some doubt; see the notes after the results.", "structure": {"cell": {"a": 7.54}, "sites": [["Ca", "4a", 0, 0, 0], ["Y", "4c", 0.25, 0.25, 0.25], ["Ru", "16e", 0.625, 0.625, 0.625]], "relaxed_in": "r²SCAN", "starting_structure": "a calculated one from the Alexandria database"}, "values": {"unscreened_plasma_energy_of_free_electrons_eV": 5.17, "lowest_plasmon_eV": 10.11, "interband_onset_eV": null, "reflectance_percent": {"450 nm": 66, "550 nm": 73, "633 nm": 75, "650 nm": 75}, "permittivity_at_633_nm": {"ε1": -22, "ε2": 30}, "interband_ε2": {"0.5 eV": 50, "0.75 eV": 52, "1 eV": 54, "1.25 eV": 57, "1.5 eV": 53, "2 eV": 28, "3 eV": 11, "5 eV": 6.3}, "plasmonic_quality_−ε1/ε2_at_633_nm": 0.73, "colour_CIELAB": {"L*": 88, "a*": -2, "b*": 5, "C*": 5}, "sunlight_absorbed_by_an_opaque_piece_percent": 29, "daylight_through_a_10_nm_film_percent": 16, "absorption_of_a_small_sphere_in_water_um2_per_um3": {"400 to 700 nm": 13, "700 to 1350 nm": 2.6}, "mean_interband_ε2_from_800_to_2500_nm": 54}, "ground_state": {"method": "r²SCAN", "program": "dft", "energy_above_hull_meV_per_atom": 59, "magnetic_order": "ferromagnetic"}, "notes_on_the_results": {"notes": ["The mean ε₁ first rises through zero at 0.88 eV, but with an ε₂ of 59 that is too damped to count as a plasmon. The lowest zero that is sharp, or has little loss, is the plasmon at 10.11 eV.", "Up to 8 eV, the mean ε₂ of the transitions between bands has a local peak of 57 at 1.2 eV. It is already over 1 at 0.3 eV, the lowest energy that is looked at, so no onset is given. A clear window, in which it stays under 1 just above the plasmon, is looked for only where the plasmon lies under 5 eV.", "The absorption of a small sphere of it in water has no strong, clear peak between 0.5 and 5 eV, but rises to 85 μm² per μm³ by 5 eV. The sphere's plasmon needs ε₁ near −3.5 and a small ε₂.", "The remaining notes are on the crystal's structure and ground state.", "The ground state leaves out spin–orbit coupling, which is strong on Ru, and can change or remove the moments, and with them the order and any gap."]}, "run_times": {"this_property": ["r²SCAN single point with independent-particle optics (6 atoms, 1,024 k-points, 108 bands, k·p interpolation between the k-points, spin-polarised): 1.9 min on 4 vCPUs (AMD EPYC)."]}}